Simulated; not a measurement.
{"formula": "RbTlNiCl6", "space_group": "P312", "property": "electric field gradients and quadrupole couplings", "method": {"name": "r²SCAN+U+rVV10 (U = 2.4 eV on Ni)", "program": "our DFT code", "known_error": "In our tests on 74 crystals, none a known magnet or with a U, 83 quadrupole couplings lay typically 10% from the measured ones, but small ones can be far off, and in four salts with nearly degenerate d orbitals Fe's Mössbauer splittings were mostly 1.6 to 3 times too large."}, "notes": ["The gradients are for atoms at rest. Vzz is the tensor's principal value of largest size. A coupling is the size of eQVzz/h, for the isotope's tabulated quadrupole moment Q (Stone, IAEA, INDC(NDS)-0833, 2021).", "Spin–orbit coupling is left out, which can move the gradients at and beside Tl. In our tests it moved some heavy elements' by next to nothing, and Bi's in Bi₂Se₃ by over half.", "The gradient at Ni is less sure than the known error says. In our repeats of gradients over 0.3 × 10²¹ V/m² that passed our other checks, our DFT code's and VASP's sizes differed by over a quarter at 17 of 48 sites of Ni and 12 of 44 of Ir, against 4% of all others.", "We haven't compared a gradient at Tl with measurement, so the known error doesn't cover it.", "The gradients are those of the magnetic state, whose order, uneven filling of the orbitals or slight distortion can give a site a gradient or an asymmetry that the structure's symmetry forbids. Where it makes a site's atoms differ, the largest is given. An NQR line leaves out the hyperfine field of that order, which would split it.", "The remaining notes are on the crystal's structure and ground state.", "In our tests on five chlorides and bromides, the gap in r²SCAN with a U was up to 1.5 eV too narrow.", "r²SCAN+U+rVV10 can choose the wrong magnetic order, or give one to a crystal that really has none."], "caution": "The crystal's structure or ground state is in some doubt; see the notes after the results.", "values": {"sites": {"Rb": {"Vzz_1e21_V_per_m2": -3.38, "asymmetry": 0.0, "isotope": "87Rb", "quadrupole_coupling_size_MHz": 10.9, "highest_NQR_line_MHz": 5.46}, "Tl": {"Vzz_1e21_V_per_m2": 3.54, "asymmetry": 0.0}, "Ni": {"Vzz_1e21_V_per_m2": 0.26, "asymmetry": 0.0, "isotope": "61Ni", "quadrupole_coupling_size_MHz": 1.02, "highest_NQR_line_MHz": 0.512}, "Cl": {"Vzz_1e21_V_per_m2": -11.7, "asymmetry": 0.77, "Vzz_axis": "at 89° to its shortest bond (to Ni)", "isotope": "35Cl", "quadrupole_coupling_size_MHz": 23.2, "highest_NQR_line_MHz": 12.7}}}, "structure": {"cell": {"a": 6.475, "c": 7.246}, "sites": [["Rb", "1a", 0, 0, 0], ["Tl", "1d", "1/3", "2/3", 0.5], ["Ni", "1f", "2/3", "1/3", 0.5], ["Cl", "6l", 0.3767, 0.0218, 0.3031]], "relaxed_in": "r²SCAN+U+rVV10 (U = 2.4 eV on Ni)", "starting_structure": "a calculated one from the Alexandria database"}, "ground_state": {"method": "r²SCAN+U+rVV10", "program": "our DFT code", "energy_above_hull_meV_per_atom": 27, "magnetic_order": "ferromagnetic", "kind_of_order_is_decided_in_this_method": false}, "notes_on_the_results": {"notes": ["By Löwdin's projections, Cl's p orbital along the axis of Vzz holds 1.96 electrons, and the two across it 1.77 each on average. These counts move charge from anions to cations, so they compare only between sites with like neighbours, and to about 0.03 electron. In our tests an imbalance of under 0.2 electron followed the gradient poorly.", "The remaining notes are on the crystal's structure and ground state.", "The magnetic order is undecided, since the lowest states are too close to rank with confidence.", "The gap depends on the order: in r²SCAN+U+rVV10 and on the same k-points, another state, with opposed spins and no net moment, has a gap that is 0.06 eV wider."]}, "run_times": {"this_property": ["Our DFT code, r²SCAN+U+rVV10 single point with electric field gradients (9 atoms, 180 k-points, spin-polarised): 99 s on 4 vCPUs (Intel Xeon).", "Our DFT code, r²SCAN+U+rVV10 single point (9 atoms, 180 k-points, spin-polarised): 1.7 min on 4 vCPUs (Intel Xeon).", "Together these used 13 vCPU-minutes."]}}